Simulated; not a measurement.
{"step": "MoCl5* → MoCl4* + Cl*", "face": "Mo₅Si₃(110)", "about": "Part of a network of reactions for the thermal atomic layer deposition of Mo5Si3 on itself. The slab was cut from the crystal at rev-vdW-DF2's lattice (a = 9.661, c = 4.905 Å), and is 6.8 Å thick, with its lowest 39% of atoms held and Si outermost. In rev-vdW-DF2 it had the lowest surface energy of 18 endings of 3 low-index faces that aren't polar, each in its smallest cell, at chemical potentials midway between those of the film's equilibria with its two neighbouring solids. In rev-vdW-DF2's tests of this slab with Cl, CO and an adatom, a finer k-mesh than the energies' moved an energy of adsorption by up to 0.01 eV (0.7%), a wider cell (where the site was the same) by 0.010 eV (0.5%), and more held layers by 0.11 eV (5.8%), where the percentages are of those energies' mean size.", "method": "Plane-wave PAW DFT in our DFT code. rev-vdW-DF2 made the structures and vibrations, from starts that learned potentials proposed, and r²SCAN+rVV10, optB88-vdW and RPBE are single points on those structures. optB88-vdW is close kin to rev-vdW-DF2, so their agreement shows little, and RPBE has no dispersion, so it binds large fragments too weakly. A star marks what is adsorbed. Each fragment is alone in its cell on a clean face, where a film that grows is crowded and rough. Energies are electronic, with no zero-point energy unless they say so. The slab is Mo30Si24, with its lowest 21 atoms held, in a cell of 1.01 nm² by 22.5 Å, with a dipole correction. Its k-mesh is 2×2 shifted for structures and 3×3 for energies, which are extrapolated from a Gaussian smearing of 0.2 eV. Each energy had a search for lower electronic states. rev-vdW-DF2's also tested for a magnet, and the other methods have spin only where it found one. Wavenumbers are with the slab held still, so by the reduced mass the stretch of a bond to one of its atoms is too low, by up to about half where that atom is much the lighter. Reactants and products are each at their lowest found, and apart, from runs that aren't among those timed here. For a metal complex that any cycle doses, a whole silane, H2, O2, O3 and N2O, that is only among the forms in which it lands from the gas. Free molecules and solids were relaxed in rev-vdW-DF2 too, in cells and meshes of their own, and each method has one cutoff for them and the slab. Atoms count as bonded within 1.22 times the sum of their covalent radii plus 0.1 Å, and hollows of different stacking aren't told apart.", "search": "The learned potential PET-MAD began 18 scans and 40 guesses with the bonds half made, and refined the lowest, which it also tried at 24 other places. Another learned potential climbed from 32 copies of the lowest tops. DFT tried 1 of the lowest paths, and a lower one may exist. Moves between sites and conformers are taken to be faster than the step. One calculator jumped between all these structures, which is the likely cause of any warning on its trajectory's energy.", "known_errors": ["Against 15 barriers of small molecules on Ru, Rh, Ir and NiAl, derived from measurements (three are those of functionals that match molecular beams, one of them RPBE), the mean absolute error was 0.41 eV (46% of the mean size) in rev-vdW-DF2, 0.50 (55%) in r²SCAN+rVV10, 0.35 (39%) in optB88-vdW and 0.16 (18%) in RPBE. On average rev-vdW-DF2 put the 7 from the gas 0.56 eV (77%) too low, the 5 splittings on the surface 0.29 eV (31%) too low and the 3 recombinations 0.28 eV (22%) too high. In rev-vdW-DF2, 29 differences between them of over 0.2 eV (0.87 on average) were 58% off, and 86% had the right sign. So rev-vdW-DF2 missed our pass mark (0.2 eV and 25%, with differences under 50% off and 85% right in sign). RPBE met it. Trends between faces are barely tested. No measured case had a halogen, a precursor or a large ligand, or was on Mo or a silicide.", "In all 26 whole reactions that were checked against tabulated enthalpies (of metal halides, carbonyls and RuO₄), all four methods put the way from the gaseous precursor to the film too far uphill, by a mean 1.6 to 1.9 eV a molecule (47% to 57% of the mean size). Their spread doesn't show this error, and how it's shared among the steps is unknown.", "A random 162 steps were searched again on PET-MAD alone, about three times as hard and from another seed. In rev-vdW-DF2 its top was over 0.1 eV lower (about 14% of a typical barrier) in 24, and that much higher in 11. Only 10 of the lower ones were converged saddles that lead to the products, and those were at most 0.5 eV lower.", "As a test of the program alone, VASP made r²SCAN+rVV10 single points on the same structures for 1099 steps of smaller fragments without spin. Its barriers differed from our DFT code's by a mean 0.004 eV (0.6% of their mean size), and by at most 0.03."], "outcome": "The top is a saddle that was converged on DFT's forces, with a negative curvature along its mode. DFT relaxations from its two sides gave the structures before and after it. Those could stop at 0.05 eV/Å, so either may be a shelf and no true minimum.", "top_above_the_reactants_eV": {"rev-vdW-DF2": 0.13, "r²SCAN+rVV10": 0.13, "optB88-vdW": 0.12, "RPBE": 0.08, "range": "0.05 eV, 43% of their mean size (0.01 eV without RPBE)"}, "top_above_the_free_molecule_eV": {"rev-vdW-DF2": -3.78, "r²SCAN+rVV10": -3.99, "optB88-vdW": -3.65, "RPBE": -1.86, "range": "2.13 eV, 64% of their mean size (0.34 eV without RPBE)", "signs": "agree"}, "reaction_energy_eV": {"rev-vdW-DF2": -1.13, "r²SCAN+rVV10": -1.15, "optB88-vdW": -1.16, "RPBE": -1.17, "range": "0.04 eV, 3% of their mean size (0.03 eV without RPBE)", "signs": "agree"}, "rates": {"about": "By transition-state theory, at kT/h over the highest in free energy of the top and the two sides, with no tunnelling, diffusion or count of equivalent paths. Where two fragments meet, a constant is per site, and is to be multiplied by both coverages. The adsorbate's atoms vibrate harmonically on a rigid slab, with imaginary modes and those under 50 cm⁻¹ raised to that, which understates the entropy of what is loosely bound.", "°C": [200, 300, 400], "forward": {"rev-vdW-DF2_zero_point_change_to_the_top_eV": -0.02, "rev-vdW-DF2_prefactor_over_the_top_at_300_°C_per_s": "6.6e+12", "log10_rate_constant_per_s": {"rev-vdW-DF2": [11.6, 11.8, 12.0], "r²SCAN+rVV10": [11.5, 11.8, 12.0], "optB88-vdW": [11.7, 12.0, 12.1], "RPBE": [12.1, 12.2, 12.3], "range": [0.6, 0.4, 0.3], "range_without_RPBE": [0.2, 0.2, 0.1]}}, "backward": {"rev-vdW-DF2_zero_point_change_to_the_top_eV": -0.01, "rev-vdW-DF2_prefactor_over_the_top_at_300_°C_per_s": "2.0e+12", "log10_rate_constant_per_s": {"rev-vdW-DF2": [-1.1, 1.2, 2.9], "r²SCAN+rVV10": [-1.3, 1.1, 2.7], "optB88-vdW": [-1.2, 1.2, 2.8], "RPBE": [-1.0, 1.3, 3.0], "range": [0.3, 0.2, 0.3], "range_without_RPBE": [0.2, 0.1, 0.2]}}, "from_the_gas": {"about": "Of an ideal gas that is trapped at every collision, and then either leaves or takes this step, on 15 sites a nm².", "collisions_per_site_and_s_at_10_Pa": [4900.0, 4400.0, 4100.0], "log10_chance_per_collision": {"rev-vdW-DF2": [0.0, 0.0, 0.0], "r²SCAN+rVV10": [0.0, 0.0, 0.0], "optB88-vdW": [0.0, 0.0, 0.0], "RPBE": [0.0, 0.0, 0.0], "range": [0.0, 0.0, 0.0], "range_without_RPBE": [0.0, 0.0, 0.0]}}}, "in_rev-vdW-DF2": {"apart": {"MoCl5*": "Mo to 3 Mo and 3 Si; Cl to 1 Si (×2); Cl to 2 Mo (×2)", "MoCl4*": "Mo to 3 Mo and 3 Si; Cl to 1 Si; Cl to 2 Mo (×2)", "Cl*": "Cl to 2 Mo"}, "along_the_path": {"before": {"eV_against_the_top_on_the_structures_mesh": -0.12, "parting_Mo1–Cl6_Å": 2.57, "bonded": "Mo to 3 Mo and 3 Si; Cl to 1 Si (×2); Cl to 2 Mo (×2)"}, "top": {"eV_against_the_top_on_the_structures_mesh": 0.0, "parting_Mo1–Cl6_Å": 2.99, "bonded": "Mo to 3 Mo and 3 Si; Cl to 1 Si (×2); Cl to 2 Mo (×2)"}, "after": {"eV_against_the_top_on_the_structures_mesh": -0.35, "parting_Mo1–Cl6_Å": 3.73, "bonded": "Mo to 3 Mo and 3 Si; Cl to 1 Si (×2); Cl to 2 Mo (×2)"}}, "at_the_top": {"bonds_to_the_slab_Å": {"Mo1–Si(s)": [2.56, 2.63, 2.68], "Mo1–Mo(s)": [3.11, 3.23, 3.37], "Cl2–Si(s)": [2.24], "Cl3–Mo(s)": [2.44, 2.54], "Cl5–Mo(s)": [2.46, 2.54], "Cl6–Si(s)": [2.21]}, "own_bonds_Å": {"Mo1–Cl2": 2.58, "Mo1–Cl3": 2.55, "Mo1–Cl4": 2.35, "Mo1–Cl5": 2.63}, "bader_charge_e": -1.75, "bader_charges_e": {"Mo1": 1.0, "Cl2": -0.6, "Cl3": -0.51, "Cl4": -0.5, "Cl5": -0.51, "Cl6": -0.64}, "work_function_eV": {"clean": 4.92, "with_it": 5.46}, "d_band_centre_of_the_bonded_atoms_when_clean_eV": -0.34, "largest_move_of_a_slab_atom_Å": 0.17, "wavenumbers_cm-1": "111i 73 76 97 120 133 143 148 160 168 181 190 204 253 260 265 272 337", "structure_Å": "Mo1 0.00 0.00 1.13; Cl2 0.06 2.33 2.24; Cl3 0.65 -2.47 1.18; Cl4 -0.43 -0.56 3.37; Cl5 -2.57 0.54 1.19; Cl6 2.72 0.49 2.27; Mo(s) 0.68 0.81 -2.07; Si(s) -0.99 -0.98 -1.02; Mo(s) -1.89 1.66 -0.90; Mo(s) 1.72 -1.66 -0.87; Si(s) 2.30 0.77 0.12; Si(s) 0.52 2.40 0.05; Mo(s) -0.12 -3.65 -0.94; Mo(s) -3.71 -0.31 -0.92"}}, "doubts": ["Some of these results are doubtful; see the notes after them."], "notes_on_the_results": {"doubts": ["MoCl4* is 0.79 eV higher in rev-vdW-DF2 in the lowest pose found with no bond past the usual limit.", "On PET-MAD the molecule broke as it landed in 55 of 112 tries, so it probably also has a faster way to split than this one."]}, "run_times": ["a search for a fragment's poses with the learned potential PET-MAD (60 atoms): 938 s on 16 vCPUs (Intel Xeon).", "a search for a step's saddles with the learned potential PET-MAD (60 atoms): 597 s on 16 vCPUs (Intel Xeon).", "rev-vdW-DF2 search for a saddle and its ends in our DFT code, with the learned potential PET-MAD choosing the steps (60 atoms): 833 s on 16 vCPUs (AMD EPYC).", "rev-vdW-DF2 relaxation of a slab in our DFT code (54 atoms): 20 s on 16 vCPUs (AMD EPYC).", "rev-vdW-DF2 single point on a slab in our DFT code, with a search for lower electronic states, 3 runs (54 to 60 atoms): 14 to 378 s each on 16 vCPUs (AMD EPYC, Intel Xeon).", "r²SCAN+rVV10 single point on a slab in our DFT code, with a search for lower electronic states, 2 runs (54 to 60 atoms): 105 to 154 s each on 16 vCPUs (Intel Xeon).", "optB88-vdW single point on a slab in our DFT code, with a search for lower electronic states, 2 runs (54 to 60 atoms): 19 to 39 s each on 16 vCPUs (AMD EPYC).", "RPBE single point on a slab in our DFT code, with a search for lower electronic states, 2 runs (54 to 60 atoms): 16 to 33 s each on 16 vCPUs (AMD EPYC, Intel Xeon).", "searches for saddles and their ends with a learned potential, and not DFT (60 atoms): 36 s on one shared H100.", "rev-vdW-DF2 force constants of an adsorbate by finite differences in our DFT code (60 atoms): 388 s on 16 vCPUs (AMD EPYC)."]}